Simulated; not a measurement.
{"formula": "KLiUBr6", "space_group": "P-31c", "property": "magnetic ordering temperature, exchange couplings and magnons", "method": {"name": "r²SCAN+U (U = 1 eV on uranium) fit to collinear orders' energies, with a classical Monte Carlo", "program": "The DFT code and UppASD 6.0.2", "known_error": "Our tests had too few crystals with such spins to give its error."}, "notes": ["These values belong to the calculated collinear order, which may well not be the real one, and another order would have others.", "The couplings are from the energies of collinear orders, with the relaxed crystal held. 9 runs were made, in cells of up to 36 atoms. The k-meshes have 8 to 32 points.", "The Curie–Weiss temperature is much rougher than an ordering temperature, and can have the wrong sign where couplings compete.", "With the same couplings, quantum spins S would have mean-field and Curie–Weiss temperatures (S + 1)/S times as large as these classical ones.", "With a U the couplings and magnons may still be too strong. Classical spins order too low, which can hide that in the temperature.", "The remaining notes are on the crystal's structure and ground state.", "The ground state's moments on uranium are the spins alone, without the orbital moments that spin–orbit coupling brings. The real moments on uranium, and their order, may be quite different, or they may vanish.", "In our tests on UO₂, CeO₂ and CeF₃, the gap in r²SCAN+U was about 1 to 3 eV too narrow (against the measured gaps in Chen and Kaltsoyannis, J. Phys. Chem. C 126, 11426, 2022; Lukens et al., Chemical Science, 2023; and Itoh et al., Journal of Luminescence, 2009).", "With spin–orbit coupling a gap in r²SCAN+U is usually too narrow, so it needn't be nearer the real one than the gap without.", "r²SCAN+U can choose the wrong magnetic order, or give one to a crystal that really has none."], "caution": "Some of these results are doubtful; see the notes after them.", "structure": {"cell": {"a": 7.138, "c": 14.47}, "sites": [["K", "2b", 0, 0, 0], ["Li", "2c", "1/3", "2/3", 0.25], ["U", "2d", "2/3", "1/3", 0.25], ["Br", "12i", -0.0019, 0.3646, 0.6386]], "relaxed_in": "r²SCAN+U (U = 1 eV on uranium)", "starting_structure": "a calculated one from the Alexandria database"}, "values": {"curie_temperature_K": null}, "ground_state": {"method": "r²SCAN+U", "program": "dft", "energy_above_hull_meV_per_atom": 10, "magnetic_order": "ferromagnetic", "kind_of_order_is_decided_in_this_method": false}, "notes_on_the_results": {"notes": ["Because of the f moments of U, none of the figures below is given as a value.", "They are fitted to E = −Σ J e·e over pairs of unit vectors, so a positive J favours parallel spins. There are 2 couplings, out to 8.3 Å, which take in those of longer bonds. Of the couplings, 1 is too small to tell from none, and taken as none. The fit misses the energies by 0.00 meV per spin, where those energies span 0.06 meV per spin. The spins are U 2.0 μB, by the orders' net moments. Spin–orbit coupling is left out, and the functional describes the f moments of U badly, so what follows may be far from the truth.", "The chief couplings in meV, each with the first atom's number of such neighbours: U–U +0.01 (6 at 7.14 Å).", "All of one atom's couplings add up to: U +0.08 meV.", "In the model this order is stable against every small turn, so no spiral, canting or other order lies lower.", "In a classical Monte Carlo (UppASD) it orders at 0.16 K, against 0.33 K in mean field. In one direction its order has next to no stiffness, since its layers or chains are hardly coupled or since couplings cancel, and a lone layer or chain of such spins never quite orders. So the Monte Carlo's figure is only an estimate: the temperature at which the order spreads across the finite sample that was simulated, or across one of its layers. Whether and where the real crystal orders would depend on its anisotropy and on quantum fluctuations, which are left out. The Curie–Weiss temperature is +0.33 K for these classical spins.", "Magnons, by UppASD's linear spin-wave theory without anisotropy: their band is 0.13 meV wide, and some spins twist almost freely, at least in one direction, so no stiffness is given for the long waves.", "The remaining notes are on the crystal's structure and ground state.", "The magnetic order is undecided, since the lowest states are too close to rank with confidence. The spins lie 7.1 Å or more apart and hardly couple, so they would be paramagnetic at all but the lowest temperatures."]}, "run_times": {"this_property": ["r²SCAN+U single point, 2 runs (18 atoms, 32 k-points, spin-polarised): 32 to 49 s each on 4 vCPUs (AMD EPYC).", "r²SCAN+U single point, 7 runs (36 atoms, spin-polarised): from 22 s to 70 s (both of those: 8 k-points) on 16 vCPUs, summing to 5.4 min.", "UppASD, classical Heisenberg Monte Carlo temperature scan with the model's ground state and spin waves (2 spins and 6 couplings per cell, supercells of some thousands of spins): 26 s on 16 vCPUs (AMD EPYC).", "Together these used 98 vCPU-minutes."]}}